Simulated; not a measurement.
{"formula": "CeCuPb", "space_group": "P6_3/mmc", "property": "orbital make-up of the electronic states", "method": {"name": "r²SCAN, with Löwdin's projections of the states", "program": "our DFT code", "known_error": "In our tests on 61 crystals, our DFT code and VASP agreed within 0.05 eV on a centre and 1 point on a share nine times in ten, but another choice of orbitals often changes a share by 10 to 60% of itself, and typically moves a centre by 0.1 eV, or by 0.3 for an early metal's d and 0.7 for a metal's p."}, "notes": ["Our DFT code projects the states on free atoms' orbitals, made orthogonal by Löwdin's method, and our own script averages over energy, so counts and shares are approximate.", "A shell's centre is the mean energy of the middle 80% of its filled states, over all its element's atoms, and its marks are the means around their 10% and 90% points. Its count includes its share of the bonds, so a formally empty shell has one too.", "Energies are from the Fermi level, and states are counted down to −12 eV, or −17 for Ce 5d, Pb 6s and Pb 6p. A shell may have gaps between its marks, so its centre is a mean and needn't be a level. Weight in a distant band can pull a mark far out, and the centre too.", "Densities of states are of both spins, and are converged to about 5%, except beside narrow peaks and in dips. Those at the Fermi level are averaged over about 0.1 eV, so beside a steep edge they take in its tail.", "The rest of the states lies in shells that aren't named, such as most elements' outer s, or in no orbital, as between the atoms. Most metals' empty p shells aren't projected on, so their neighbours' counts and shares take in part of that weight.", "The d shell of Ce is wide enough to take in part of the neighbours' states, so its weight in the filled states and at the Fermi level can be too high.", "These states are calculated without spin–orbit coupling, which would split Ce 4f and Pb 6p.", "The remaining notes are on the crystal's structure and ground state.", "r²SCAN leaves the 4f electron of trivalent Ce at the Fermi level, which can make an insulator a metal. A partly filled 4f shell has several states in r²SCAN, and a calculation can end in one that is up to 0.1 eV per atom above the lowest.", "r²SCAN can give a metal moments that are too large, or that the real one lacks, and can choose the wrong order."], "caution": "The crystal's structure or ground state is in some doubt; see the notes after the results.", "structure": {"cell": {"a": 4.617, "c": 8.194}, "sites": [["Ce", "2a", 0, 0, 0], ["Cu", "2c", "1/3", "2/3", 0.25], ["Pb", "2d", "1/3", "2/3", 0.75]], "relaxed_in": "r²SCAN", "starting_structure": "a calculated one from the Open Quantum Materials Database"}, "values": {"filled_shells": {"Ce 5d": {"electrons_per_atom": 2.0, "centre_eV": -2.26, "lower_mark_eV": -7.2, "upper_mark_eV": -0.6}, "Ce 4f": {"electrons_per_atom": 1.2, "centre_eV": -0.43, "lower_mark_eV": -1.1, "upper_mark_eV": -0.3}, "Cu 3d": {"electrons_per_atom": 9.7, "centre_eV": -3.0, "lower_mark_eV": -3.5, "upper_mark_eV": -2.4}, "Pb 6s": {"electrons_per_atom": 1.5, "centre_eV": -9.01, "lower_mark_eV": -9.4, "upper_mark_eV": -6.4}, "Pb 6p": {"electrons_per_atom": 3.2, "centre_eV": -2.07, "lower_mark_eV": -4.2, "upper_mark_eV": -0.7}}, "states_at_the_fermi_level_per_eV_per_atom": 0.13, "mean_states_per_eV_per_atom_in_ranges_from_the_fermi_level": {"−1.5 to 0 eV": 0.86, "−0.3 to 0 eV": 0.17, "0 to 0.3 eV": 0.31, "0 to 1.5 eV": 1.91}, "shares_at_the_fermi_level_percent": {"Ce 5d": 47, "Ce 4f": 21, "Pb 6p": 18, "Cu 3d": 7, "Pb 6s": 1, "the rest": 6}, "states_at_the_fermi_level_per_eV_per_atom_of_its_element": {"Ce 5d": 0.18, "Ce 4f": 0.082, "Cu 3d": 0.029, "Pb 6s": 0.002, "Pb 6p": 0.069}}, "ground_state": {"method": "r²SCAN", "program": "our DFT code", "energy_above_hull_meV_per_atom": 45, "magnetic_order": "antiferromagnetic", "kind_of_order_is_decided_in_this_method": false}, "notes_on_the_results": {"notes": ["Within 1.5 eV of the Fermi level the density of states, per eV and atom and averaged over about 0.1 eV, is highest (7.23) at the upper end of that range. Within 1.5 eV of the Fermi level it is lowest (0.11) at −0.05 eV.", "The remaining notes are on the crystal's structure and ground state.", "The crystal lies 45 meV per atom above another structure of this formula, one from OQMD in space group F-43m.", "The magnetic order is undecided, since the lowest states are too close to rank with confidence.", "Spin–orbit coupling takes the ground state's density of states at the Fermi level from 0.13 to 0.15 per eV per atom."]}, "run_times": {"this_property": ["Our DFT code, r²SCAN single point with density of states, 2 runs (12 atoms, 1,008-point k-mesh for the density of states, spin-polarised): 91 s (200 k-points) and 2.3 min (588 k-points) on 16 vCPUs (AMD EPYC)."]}}